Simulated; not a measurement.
{"formula": "Cs3BaPb2Cl9", "space_group": "P-3m1", "property": "spin–orbit splittings at the band edges", "method": {"name": "r²SCAN with spin–orbit coupling", "program": "dft", "known_error": "In our tests on 11 semiconductors with no atom heavier than tellurium, r²SCAN's split-off energies were typically 5% under the measured ones (in Carrier and Wei, arXiv:cond-mat/0403409), while its gaps are usually too narrow, and its spin splittings have had only one test against measurement (Sakano et al., arXiv:1205.3005)."}, "notes": ["The bands, and so the gap, were made self-consistent with spin–orbit coupling, with no atom moved.", "The crystal has an inversion, which with time reversal keeps every level twofold, so no band's spins are split.", "The remaining notes are on the crystal's structure and ground state.", "Without spin–orbit coupling, the gap in r²SCAN+rVV10 of a halide of Tl or Pb is typically about 10% too narrow.", "With spin–orbit coupling a gap in r²SCAN+rVV10 is usually too narrow, so it needn't be nearer the real one than the gap without."], "structure": {"cell": {"a": 7.955, "c": 10.396}, "sites": [["Cs", "1a", 0, 0, 0], ["Cs", "2d", "1/3", "2/3", 0.2718], ["Ba", "1b", 0, 0, 0.5], ["Pb", "2d", "1/3", "2/3", 0.8351], ["Cl", "3e", 0.5, 0, 0], ["Cl", "6i", 0.1628, 0.8372, 0.6892]], "relaxed_in": "r²SCAN+rVV10", "starting_structure": "a calculated one from the Alexandria database"}, "values": {"r²SCAN_gap_without_the_coupling_eV": 3.74, "r²SCAN_gap_with_the_coupling_eV": 2.75, "valence_top_at": "Γ", "conduction_bottom_at": "Γ", "valence_spin_splitting_meV": 0, "valence_spin_splitting_coefficient_α_eV_Å": 0, "conduction_spin_splitting_meV": 0, "conduction_spin_splitting_coefficient_α_eV_Å": 0}, "ground_state": {"method": "r²SCAN+rVV10", "program": "dft", "energy_above_hull_meV_per_atom": 64, "magnetic_order": "none"}, "notes_on_the_results": {"notes": ["Without the coupling, the conduction edge at Γ has three levels within 154 meV. With it, the second pair of levels there lies 1.39 eV higher than the first, and the third 1.50 eV higher. The closest fit to one threefold level has a split-off energy of 1.44 eV. That doesn't count as a value, since without the coupling another level lies 512 meV higher, and the coupling here may be strong enough to mingle the two.", "Without the coupling, the valence edge isn't a threefold level that lies clear of the other bands, so it gets no split-off energy."]}, "run_times": {"this_property": ["r²SCAN single point, 2 runs (15 atoms): 11 s (18 k-points) and 18 s (100 k-points) on 4 vCPUs (Intel Xeon).", "r²SCAN single point with band energies (15 atoms, 18 k-points, bands at 29 k-points): 14 s on 16 vCPUs (Intel Xeon).", "r²SCAN single point with band energies (15 atoms, 18 k-points, bands at 3 k-points): 9 s on 4 vCPUs (Intel Xeon).", "r²SCAN+SOC single point with band energies (15 atoms, 18 k-points, with a search for the band edges over many further k-points): 13 s on 16 vCPUs (Intel Xeon).", "Together these used 9.7 vCPU-minutes."]}}